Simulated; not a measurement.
{"formula": "Cs3CdCl5", "space_group": "I4/mcm", "property": "Seebeck coefficient against doping and temperature", "of": {"carriers": "electrons"}, "method": {"name": "Boltzmann equation at a constant relaxation time, on HSE06's bands with spin–orbit coupling, as our own script fitted them to its levels and r²SCAN's", "program": "The DFT code and BoltzTraP2 26.3.1", "known_error": "In our only tests with gaps over 1 eV in r²SCAN, on three oxides and TiCoSb, whose gaps reach 2.2 eV, it fell short of all 14 measured coefficients, typically by a third."}, "notes": ["BoltzTraP2 interpolated the bands from 69 k-points that symmetry leaves distinct, and misses further points near the edges by about 2 meV.", "Each mass is that of one parabolic band with as many electrons and the same conductivity or Seebeck coefficient.", "The values without an axis are for grains of all orientations side by side.", "While one sign of carrier conducts, the coefficient depends on how the relaxation time changes with energy, and not on its length. The second set of values has scattering in proportion to the density of states, which in doped crystals missed measurements by more, nearly always falling short, and sometimes had the wrong sign.", "The highest power factor is sought among the dopings of 10¹⁷ to 10²¹ per cm³ that give the coefficient the carriers' own sign, and leave the Fermi level within 0.5 eV of the gap.", "Doping only moves the Fermi level in the static crystal's bands, which is crude at 10²¹ per cm³. Phonon drag and polarons are left out, and whether the crystal can be so doped or so heated isn't calculated.", "The remaining notes are on the crystal's structure and ground state.", "The gap of a halide in r²SCAN+rVV10 is typically 25 to 35% too narrow, by our tests."], "caution": "Some of these results are doubtful; see the notes after them.", "structure": {"cell": {"a": 9.035, "c": 15.183}, "sites": [["Cs", "4a", 0, 0, 0.25], ["Cs", "8h", 0.156, 0.656, 0], ["Cd", "4b", 0, 0.5, 0.25], ["Cl", "4c", 0, 0, 0], ["Cl", "16l", 0.1532, 0.6532, 0.3479]], "relaxed_in": "r²SCAN+rVV10", "starting_structure": "a calculated one from the Materials Cloud three-dimensional crystals database, as copied in the data set Massive Atomic Diversity"}, "values": {"net_doping_per_cm3": [1e+18, 1e+19, 1e+20, 1e+21], "seebeck_coefficient_microvolt_per_K": {"300 K": [-408, -217, -71, null], "600 K": [-500, -304, -129, null], "900 K": [-553, -356, -172, -29]}, "seebeck_coefficient_with_scattering_by_density_of_states_microvolt_per_K": {"300 K": [-357, -171, -42, null], "600 K": [-446, -251, -83, null], "900 K": [-496, -300, -118, 22]}, "seebeck_coefficient_by_axis_microvolt_per_K": {"a": {"300 K": [-408, -217, -72, null], "600 K": [-500, -304, -130, null], "900 K": [-554, -357, -173, -34]}, "c": {"300 K": [-408, -217, -71, null], "600 K": [-499, -304, -128, null], "900 K": [-552, -355, -169, -19]}}, "conductivity_over_relaxation_time_1e18_per_ohm_m_s": {"300 K": [0.053, 0.52, 4.8, null], "600 K": [0.049, 0.49, 4.6, null], "900 K": [0.045, 0.45, 4.2, 24]}, "conductivity_over_relaxation_time_by_axis_1e18_per_ohm_m_s": {"a": {"300 K": [0.051, 0.5, 4.6, null], "600 K": [0.047, 0.47, 4.4, null], "900 K": [0.044, 0.44, 4.1, 24]}, "c": {"300 K": [0.057, 0.56, 5.2, null], "600 K": [0.053, 0.53, 4.9, null], "900 K": [0.049, 0.48, 4.5, 24]}}, "fermi_level_above_the_conduction_band_bottom_eV": {"300 K": [-0.06, 0.01, 0.14, null], "600 K": [-0.17, -0.05, 0.12, null], "900 K": [-0.31, -0.13, 0.09, 0.49]}, "conductivity_mass_in_electron_masses": {"300 K": [0.54, 0.54, 0.59, null], "600 K": [0.57, 0.58, 0.62, null], "900 K": [0.62, 0.62, 0.66, 1.2]}, "seebeck_mass_in_electron_masses": {"300 K": [0.52, 0.52, 0.53, null], "600 K": [0.52, 0.53, 0.54, null], "900 K": [0.53, 0.53, 0.54, 0.32]}, "highest_power_factor_over_relaxation_time_1e10_W_per_m_K2_s": {"300 K": 2.9, "600 K": 7.7, "900 K": 13}, "doping_at_that_power_factor_per_cm3": {"300 K": 3e+19, "600 K": 9e+19, "900 K": 1e+20}, "seebeck_coefficient_at_that_power_factor_microvolt_per_K": {"300 K": -136, "600 K": -139, "900 K": -152}, "gap_of_these_bands_eV": 4.95}, "ground_state": {"method": "r²SCAN+rVV10", "program": "dft", "energy_above_hull_meV_per_atom": 28, "magnetic_order": "none"}, "notes_on_the_results": {"notes": ["The bands are r²SCAN's, corrected by a fit to HSE06's own levels at 34 k-points. Near the edges the fit misses a point that is left out of it by about 1 meV, on average.", "The bands have a gap of 4.95 eV, against a gap of 4.16 eV in r²SCAN with spin–orbit coupling.", "Within 0.3 eV of their bottom, the conduction bands have minima at Γ (one valley).", "A null Seebeck coefficient at one doping is where the Fermi level would lie over 0.5 eV beyond the gap, which wasn't calculated."]}, "run_times": {"this_property": ["r²SCAN single point, 2 runs (18 atoms): 10 s (16 k-points) and 22 s (75 k-points) on 4 vCPUs (AMD EPYC).", "r²SCAN single point with band energies (18 atoms, 16 k-points, bands at 37 k-points): 17 s on 16 vCPUs (AMD EPYC).", "r²SCAN single point with band energies (18 atoms, 16 k-points, bands at 17 k-points): 17 s on 4 vCPUs (AMD EPYC).", "r²SCAN+SOC single point with band energies, 5 runs (18 atoms, 16 k-points): from 10 s (bands at 8 k-points) to 82 s (bands at 61 k-points) on 16 vCPUs, summing to 2.3 min.", "Gaussian-process model of a hybrid's correction to the bands, 3 runs: 1 to 2 s each on 4 vCPUs (Intel Xeon), summing to 4 s.", "HSE06+SOC single point with band energies, 3 runs (18 atoms, 2×2×2 k-mesh, light settings): from 72 s to 3.8 min (both of those: bands at 9 k-points) on 32 vCPUs, summing to 8.3 min.", "BoltzTraP2, band interpolation and Boltzmann transport (18 atoms, 14 bands, 69 irreducible k-points): 4 s on 4 vCPUs (AMD EPYC).", "BoltzTraP2, band interpolation and search for valleys (18 atoms, 14 bands, 69 irreducible k-points): 2 s on 4 vCPUs (Intel Xeon).", "Together these used 5.2 vCPU-hours."]}}